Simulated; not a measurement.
{"formula": "SrBi2O4", "space_group": "C2/m", "property": "dielectric response", "method": {"name": "r²SCAN perturbation theory for the field, and r²SCAN+rVV10 finite displacements for the vibrations, at 0 K", "program": "dft", "known_error": "In our tests of r²SCAN on salts of Pb or Bi, without spin–orbit coupling, the static permittivity was typically 17% from the measured one and up to 68% (12 crystals), and no electronic permittivity under 10 was compared with a measurement."}, "notes": ["The indices and the reflectance, at normal incidence, hold well below the gap and above the vibrations, and the polarisability is by Clausius and Mossotti's relation. A single permittivity is a mean over directions, and the single index and the reflectance follow from the mean electronic permittivity. The principal indices are listed lowest first, and the birefringence is their spread.", "Tensors have x along a and y in the plane of a and b, and a Born tensor is that of the atom at its site's listed position, with a row for each direction of the field. An element's sites are numbered in the structure's order.", "The listed frequencies are harmonic, at Γ and transverse, with each degenerate set given once. Stability away from Γ wasn't calculated.", "The remaining notes are on the crystal's structure and ground state.", "Without spin–orbit coupling, a wide gap in r²SCAN+rVV10 of an oxide of Bi is typically within about 10% of the measured edge of absorption.", "With spin–orbit coupling a gap in r²SCAN+rVV10 is usually too narrow, so it needn't be nearer the real one than the gap without."], "structure": {"cell": {"a": 19.22, "b": 4.328, "c": 5.991, "beta": 93.55}, "sites": [["Sr", "4i", 0.2349, 0, 0.2605], ["Bi", "4i", 0.101, 0, 0.812], ["Bi", "4i", 0.4248, 0, 0.7258], ["O", "4i", 0.0914, 0, 0.1713], ["O", "4i", 0.2056, 0, 0.8501], ["O", "4i", 0.3268, 0, 0.5764], ["O", "4i", 0.4057, 0, 0.074]], "relaxed_in": "r²SCAN+rVV10", "starting_structure": "a calculated one from the Materials Project"}, "values": {"static_permittivity": 15.1, "electronic_permittivity": 4.66, "ionic_permittivity": 10.4, "refractive_index": 2.16, "principal_refractive_indices": [2.054, 2.127, 2.285], "birefringence": 0.232, "reflectance_below_the_gap": 0.134, "electronic_polarisability_Å3_per_formula_unit": 16.3, "static_permittivity_tensor": [[9.32, 0, 0.2], [0, 25.9, 0], [0.2, 0, 10.1]], "electronic_permittivity_tensor": [[4.22, 0, 0.04], [0, 5.22, 0], [0.04, 0, 4.52]], "born_charges_e": [{"site": "Sr", "mean": 2.62, "tensor": [[2.91, 0, 0.25], [0, 2.51, 0], [0.13, 0, 2.44]]}, {"site": "Bi1", "mean": 3.43, "tensor": [[2.65, 0, -0.31], [0, 4.78, 0], [-0.46, 0, 2.84]]}, {"site": "Bi2", "mean": 3.46, "tensor": [[2.43, 0, 0.46], [0, 4.65, 0], [0.6, 0, 3.3]]}, {"site": "O1", "mean": -2.62, "tensor": [[-1.26, 0, 0.4], [0, -4.26, 0], [0.16, 0, -2.34]]}, {"site": "O2", "mean": -2.01, "tensor": [[-2.85, 0, -0.4], [0, -1.62, 0], [0.22, 0, -1.57]]}, {"site": "O3", "mean": -2.21, "tensor": [[-2.75, 0, -0.47], [0, -1.77, 0], [-0.93, 0, -2.12]]}, {"site": "O4", "mean": -2.66, "tensor": [[-1.13, 0, 0.07], [0, -4.29, 0], [0.29, 0, -2.55]]}], "infrared_active_frequencies_cm-1": [68, 87, 93, 109, 128, 152, 178, 215, 222, 250, 281, 297, 350, 462, 493, 529, 598, 627], "permittivity_that_each_adds": [0.12, 0.03, 0.0, 0.14, 0.78, 0.1, 0.22, 4.8, 0.77, 0.32, 1.92, 0.14, 0.16, 0.42, 0.15, 0.0, 0.3, 0.07], "other_optical_frequencies_cm-1": [36, 45, 66, 81, 82, 117, 134, 149, 152, 194, 204, 220, 264, 280, 310, 332, 457, 496, 529, 602, 677], "highest_polar_longitudinal_frequency_cm-1": 688}, "ground_state": {"method": "r²SCAN+rVV10", "program": "dft", "energy_above_hull_meV_per_atom": 0, "magnetic_order": "none"}, "notes_on_the_results": {"notes": ["Light that passes straight through the layers has indices of 2.124 and 2.285, which differ by 0.161.", "Of the 10.4 that the ions add to the mean permittivity, 4.80 comes from the vibration at 215 cm⁻¹ (kinetic energy 89% O) and 1.92 from that at 281 cm⁻¹ (97% O). The lowest vibration that adds 0.1 or more is at 68 cm⁻¹ (44% Bi, 41% Sr and 15% O), and adds 0.12. The polar vibrations' mean frequency, weighted by what each adds and taken over inverse squares, is 203 cm⁻¹.", "The lowest optical vibration's kinetic energy is 89% Bi and 10% O, and the highest one's 94% O.", "The structure's symmetry forbids piezoelectricity."]}, "run_times": {"this_property": ["r²SCAN+rVV10 finite-difference Γ-point phonons with their ground state (14 atoms, 36 k-points): 7.7 min on 16 vCPUs (AMD EPYC).", "r²SCAN DFPT permittivity and Born charges with their ground state (14 atoms, 36 k-points, 240-point k-mesh for the field's response in a reduced basis): 1.7 min on 16 vCPUs (AMD EPYC).", "Together these used 2.5 vCPU-hours."]}}